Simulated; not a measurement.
{"formula": "KV(HPO3)2", "space_group": "Cmc2_1", "property": "magnetic ordering temperature, exchange couplings and magnons", "method": {"name": "r²SCAN+U (U = 1 eV on V) fit to collinear orders' energies, with a classical Monte Carlo", "program": "The DFT code and UppASD 6.0.2", "known_error": "On oxides and fluorides with a U it was mostly too low, and came within a quarter of the measured ordering temperature for 7 of 9 in our first test but only 1 of 11 in a second, where it gave 0.1 to 2 times the measured one, and it was far too high for a ferromagnetic iodide."}, "notes": ["These values belong to the calculated collinear order, which may well not be the real one, and another order would have others.", "The couplings are from the energies of collinear orders, with the relaxed crystal held. 14 runs were made, in cells of up to 48 atoms. The k-meshes have 15 to 30 points.", "The model leaves out anisotropy, which can hold a collinear order against a small gain.", "The Curie–Weiss temperature is much rougher than an ordering temperature, and can have the wrong sign where couplings compete.", "A coupling's neighbours are the number of such pairs that an atom of its first site has, on average.", "With the same couplings, quantum spins S would have mean-field and Curie–Weiss temperatures (S + 1)/S times as large as these classical ones.", "With a U the couplings and magnons may still be too strong. Classical spins order too low, which can hide that in the temperature.", "The remaining notes are on the crystal's structure and ground state.", "In our tests on oxides, the gap in r²SCAN with a U missed measured ones by 0.5 eV on average, and was about as often too wide as too narrow.", "r²SCAN+U can choose the wrong magnetic order, or give one to a crystal that really has none.", "With a U, an order of the d orbitals can distort a crystal far more than it really does."], "caution": "Some of these results are doubtful; see the notes after them.", "structure": {"cell": {"a": 5.318, "b": 9.311, "c": 12.186}, "sites": [["K", "4a", 0, 0.1646, 0], ["V", "4a", 0, 0.1683, 0.2954], ["H", "4a", 0, 0.1674, 0.5506], ["H", "4a", 0, 0.4984, 0.7386], ["P", "4a", 0, 0.1661, 0.6649], ["P", "4a", 0, 0.4978, 0.8527], ["O", "4a", 0, 0.0089, 0.6975], ["O", "4a", 0, 0.3472, 0.394], ["O", "8b", 0.2358, 0.4175, 0.8924], ["O", "8b", 0.2383, 0.2463, 0.6983]], "relaxed_in": "r²SCAN+U (U = 1 eV on V)", "starting_structure": "a calculated one from the Materials Cloud three-dimensional crystals database, as copied in the data set Massive Atomic Diversity"}, "values": {"curie_temperature_K": null, "mean_field_temperature_K": null, "curie_weiss_temperature_K": -2.7, "model_keeps_the_order": false, "magnon_bandwidth_meV": null, "mean_spins_with_what_they_induce_μB": {"V": 2.0}, "chief_couplings": [{"pair": "V–V", "distance_Å": 5.32, "neighbours": 2, "J_meV": -0.33}, {"pair": "V–V", "distance_Å": 5.36, "neighbours": 4, "J_meV": 0.0}, {"pair": "V–V", "distance_Å": 6.82, "neighbours": 4, "J_meV": -0.01}, {"pair": "V–V", "distance_Å": 6.85, "neighbours": 2, "J_meV": -0.01}, {"pair": "V–V", "distance_Å": 8.67, "neighbours": 4, "J_meV": 0.0}]}, "ground_state": {"method": "r²SCAN+U", "program": "dft", "energy_above_hull_meV_per_atom": 0, "magnetic_order": "ferromagnetic", "kind_of_order_is_decided_in_this_method": false}, "notes_on_the_results": {"notes": ["They are fitted to E = −Σ J e·e over pairs of unit vectors, so a positive J favours parallel spins. There are 5 couplings, out to 8.7 Å, which take in those of longer bonds. The fit misses the energies by 0.00 meV per spin, where those energies span 0.68 meV per spin. One of the orders lies 0.68 meV per spin below the calculated order.", "All of one atom's couplings add up to: V −0.69 meV.", "Cooled in UppASD, the model ends in a spiral or canted state, 0.68 meV per spin below this order. In that state the V–V pairs at 5.32 Å that are parallel in this order have a mean cosine of −1.00, and the V–V pairs at 6.82 Å that are parallel in this order have a mean cosine of 0.00.", "In a classical Monte Carlo (UppASD) the cooled state orders at 0.25 K, against 2.6 K in mean field. Since that state isn't the collinear order that was calculated, neither of its temperatures is given as a value. In one direction its order has next to no stiffness, since its layers or chains are hardly coupled or since couplings cancel, and a lone layer or chain of such spins never quite orders. So the Monte Carlo's figure is only an estimate: the temperature at which the order spreads across the finite sample that was simulated, or across one of its layers. Whether and where the real crystal orders would depend on its anisotropy and on quantum fluctuations, which are left out.", "The remaining notes are on the crystal's structure and ground state.", "The crystal's relaxation began in space group P6_3mc with 24 atoms in the primitive cell, and didn't keep that symmetry.", "The magnetic order is undecided, since the lowest states are too close to rank with confidence.", "The gap depends on the order: in r²SCAN+U and on the same k-points, another state, with opposed spins and no net moment, has a gap that is 0.33 eV wider."]}, "run_times": {"this_property": ["r²SCAN+U single point, 2 runs (24 atoms, 30 k-points, spin-polarised): 26 to 34 s each on 4 vCPUs (AMD EPYC).", "r²SCAN+U single point, 12 runs (48 atoms, spin-polarised): from 14 s (15 k-points) to 36 s (16 k-points) on 16 vCPUs (AMD EPYC), summing to 5.1 min.", "UppASD, classical Heisenberg Monte Carlo temperature scan with the model's ground state (2 spins and 16 couplings per cell, supercells of some thousands of spins): 23 s on 16 vCPUs (Intel Xeon).", "Together these used 92 vCPU-minutes."]}}